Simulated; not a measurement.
{"formula": "MnN", "space_group": "Fm-3m", "property": "phonon-limited electrical resistivity", "method": {"name": "An attempt at harmonic phonons and their coupling to each spin's electrons by linear response in PBEsol, without spin–orbit coupling", "program": "dft", "known_error": "It leaves out magnons and disorder of the spins, and in our tests it gave 0.24 to 0.79 times the measured resistivities of seven magnets that are ordered at 300 K, and Fe's current a polarisation of 21%, against 77% measured in a film (arXiv:2412.20531)."}, "notes": ["It's in PBEsol since the DFT code's linear response in r²SCAN doesn't take magnets.", "The remaining notes are on the crystal's structure and ground state.", "r²SCAN can give a metal moments that are too large, or that the real one lacks, and can choose the wrong order.", "r²SCAN's large moments on Mn made several metals' volumes over 5% too large in our tests."], "caution": "The crystal's structure or ground state is in some doubt; see the notes after the results.", "structure": {"cell": {"a": 4.188}, "sites": [["Mn", "4a", 0, 0, 0], ["N", "4b", 0.5, 0.5, 0.5]], "relaxed_in": "r²SCAN", "starting_structure": "a calculated one from the Materials Project"}, "values": {"resistivity_300K_microohm_cm": null}, "measured": ["The measured Néel temperature is about 660 K, where the cubic crystal turns tetragonal on cooling, on a slightly nitrogen-poor sample (quoted by Meinert et al., arXiv:1501.05162, 2015)."], "ground_state": {"method": "r²SCAN", "program": "dft", "energy_above_hull_meV_per_atom": 0, "magnetic_order": "antiferromagnetic"}, "notes_on_the_results": {"notes": ["No value is given. In PBEsol it has an imaginary harmonic phonon, of 6.7i meV at Γ, as folded into the magnetic cell's zone. In this magnetic order the crystal may distort, or be held by its atoms' own motion, or the functional may be wrong. Over the two modes of that frequency, Mn has 64% of the atoms' mean square displacement and N 36%. Of the mean square motion between Mn and its nearest neighbours (N), 2% is along the bonds and the rest across them. The run stops at the first phonon past about 2.5i meV, so any that it hadn't reached may be more strongly imaginary. For the linear response, the crystal was first relaxed again in PBEsol, where its volume is 7.3% smaller. The moments within its atoms' spheres are 20% below the ground state's.", "The remaining notes are on the crystal's structure and ground state.", "In its magnetic order, a distortion strains the crystal by up to 1.0%, which is averaged out in the structure that is given."]}, "run_times": {"this_property": ["PBEsol single point (4 atoms, 256 k-points, spin-polarised): 5 s on 4 vCPUs (AMD EPYC).", "PBEsol relaxation (4 atoms, 972 k-points, spin-polarised, 7 steps): 9 s on 4 vCPUs (AMD EPYC).", "PBEsol relaxation (4 atoms, 6,144 k-points, spin-polarised, 6 steps): 10 s on 16 vCPUs (AMD EPYC).", "PBEsol DFPT electron–phonon coupling with its ground state and Boltzmann resistivity, stopped early after an imaginary phonon (4 atoms, 864 k-points, 32-point q-mesh, spin-polarised): 47 s on 16 vCPUs (AMD EPYC).", "Together these used 16 vCPU-minutes."]}}